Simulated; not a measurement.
{"formula": "CdSe", "space_group": "P6_3mc", "property": "relaxed structure and ground state", "method": {"name": "BEEF-vdW", "program": "VASP 6.6.1", "in_general": "The crystal is relaxed with density functional theory in VASP, a plane-wave PAW code, using BEEF-vdW, a nonlocal van der Waals functional that was trained on molecules, solids and surfaces, with spin. DFT starts from a learned potential's guess (PET-MAD or PET-OMat) where that lies near the starting structure, and from the starting structure too where the guess goes far. A few collinear magnetic orders are tried wherever a moment survives, and the relaxation keeps the starting symmetry unless such an order lowers it. All this is at 0 K, for perfectly ordered crystals, without zero-point energy, spin–orbit coupling or a Hubbard U. VASP gives the energies, forces and stresses, and our own optimiser moves the atoms and the cell, with the stress corrected for the finite cutoff."}, "values": {"volume_Å3_per_atom": 30.52, "density_g_per_cm3": 5.21, "formation_energy_eV_per_atom": -0.627, "band_gap_eV": 0.54, "least_direct_gap_eV": 0.54, "magnetic_order": "none"}, "structure": {"cell": {"a": 4.418, "c": 7.222}, "sites": [["Cd", "2b", "1/3", "2/3", 0], ["Se", "2b", "1/3", "2/3", 0.3752]], "relaxed_in": "BEEF-vdW", "starting_structure": "a measured one from the Crystallography Open Database", "before_relaxation": {"space_group": "P6_3mc", "cell": {"a": 4.299, "c": 7.01}, "sites": [["Cd", "2b", "1/3", "2/3", 0], ["Se", "2b", "1/3", "2/3", 0.3768]]}}, "measured": ["Measured at an unlisted temperature: a = 4.299 Å and c = 7.010 Å (Freeman et al., Acta Crystallographica A, 1977; COD 9016056). The relaxed volume is 8.8% larger. In the measured cell, the relaxed fractional coordinates put every atom within 0.01 Å of its measured place."], "notes_on_the_results": {"notes": ["Relaxed CdSe: space group P6_3mc, 4 atoms in the primitive cell, 30.52 Å³ per atom, 5.21 g/cm³", "Neighbours: Cd has 4 Se at 2.71 Å [CdSe₄ tetrahedron]. Se has 4 Cd at 2.71 Å.", "Formation energy: −0.627 eV per atom, from hcp Cd (space group P6_3/mmc) and trigonal Se (space group P3_121).", "Magnetism: no moments survive from a start with parallel spins.", "Band gap (BEEF-vdW): 0.54 eV, direct, at Γ."]}, "run_times": {"this_calculation": ["VASP, BEEF-vdW single point, 3 runs (4 atoms): from 21 s (192 k-points) to 37 s (48 k-points, spin-polarised, light settings) on 16 vCPUs (AMD EPYC), summing to 89 s.", "The learned potential PET-OMat, finite-difference Hessian to precondition DFT's relaxation (4 atoms): 15 s on 4 vCPUs (AMD EPYC).", "VASP, BEEF-vdW relaxation (4 atoms, 108 k-points, 3 steps): 57 s on 16 vCPUs (AMD EPYC).", "VASP, BEEF-vdW single point with band energies (4 atoms, 196 k-points, bands at 98 k-points): 48 s on 16 vCPUs (AMD EPYC).", "Together these used 53 vCPU-minutes."]}}